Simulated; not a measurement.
{"formula": "DyBi2O4Br", "space_group": "P4/mmm", "property": "Bader charges", "method": {"name": "r²SCAN, with Bader's analysis of the density", "program": "our DFT code", "known_error": "In our tests on ten compounds of lanthanides with 4f in the core, our DFT code's charge on the lanthanide was 0.03 to 0.08 e higher than VASP's, and no other element's differed by more."}, "notes": ["A Bader charge is not an oxidation state: in a salt it's usually smaller, and in an alloy it also counts how the atoms share the space.", "Our own script averages the atoms' charges, and gives any maximum of the density on a bond between two like atoms of a non-metal or metalloid to those atoms.", "The values leave out spin–orbit coupling.", "The remaining notes are on the crystal's structure and ground state.", "Dy is calculated as trivalent, with its 4f electrons held in the core, so their moment and levels are left out. Its PAW file is pslibrary's, regenerated with an added f projector that was set by agreement with VASP.", "The gap in r²SCAN is typically 20 to 30% too narrow, by our tests.", "With spin–orbit coupling a gap in r²SCAN is usually too narrow, so it needn't be nearer the real one than the gap without.", "The ground state's values with spin–orbit coupling are our DFT code's without it, plus the changes that VASP finds in r²SCAN, since our DFT code can't add it with our PAW files that hold 4f electrons in the core."], "caution": "The crystal's structure or ground state is in some doubt; see the notes after the results.", "structure": {"cell": {"a": 3.876, "c": 9.256}, "sites": [["Dy", "1a", 0, 0, 0], ["Bi", "2h", 0.5, 0.5, 0.2677], ["O", "4i", 0, 0.5, 0.1485], ["Br", "1b", 0, 0, 0.5]], "relaxed_in": "r²SCAN", "starting_structure": "a measured one from the Crystallography Open Database"}, "values": {"mean_charges_e": {"Dy": 2.25, "Bi": 1.87, "O": -1.31, "Br": -0.72}, "mean_basin_volumes_Å3": {"Dy": 13.0, "Bi": 20.2, "O": 13.2, "Br": 32.8}}, "ground_state": {"method": "r²SCAN", "program": "our DFT code", "energy_above_hull_meV_per_atom": 0, "magnetic_order_without_4f_moments": "none"}, "notes_on_the_results": {"notes": ["The remaining notes are on the crystal's structure and ground state.", "The ground state's band edges weren't searched for again with spin–orbit coupling, so its gap with that may be too wide."]}, "run_times": {"this_property": ["Our DFT code, r²SCAN single point with Bader charges (8 atoms, 256 k-points): 10 s on 4 vCPUs (AMD EPYC)."]}}